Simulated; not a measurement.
{"formula": "Sc4NiIr3", "space_group": "I4/mmm", "property": "Bader charges", "method": {"name": "r²SCAN, with Bader's analysis of the density", "program": "our DFT code", "known_error": "In our tests on over 100 crystals, our DFT code's and VASP's mean charges of an element differed by 0.01 e in the median, and by about 0.3 e at most, in perchlorates, where our DFT code's match a calculation with all the electrons."}, "notes": ["Sites are numbered by element in the order of the structure's list, and are given only where an element's atoms differ by 0.05 e or more.", "A Bader charge is not an oxidation state: in a salt it's usually smaller, and in an alloy it also counts how the atoms share the space.", "Our own script averages the atoms' charges, and gives any maximum of the density on a bond between two like atoms of a non-metal or metalloid to those atoms.", "Electrons between the atoms, as in an electride, count as an atom's unless the density has a maximum there.", "The values leave out spin–orbit coupling."], "caution": "The crystal's structure or ground state is in some doubt; see the notes after the results.", "values": {"mean_charges_e": {"Sc": 1.6, "Ni": -0.91, "Ir": -1.83}, "charges_of_unlike_sites_e": {"Ir1": -2.06, "Ir2": -1.72}, "mean_basin_volumes_Å3": {"Sc": 9.8, "Ni": 17.6, "Ir": 24.8}}, "structure": {"cell": {"a": 4.492, "c": 12.987}, "sites": [["Sc", "8g", 0, 0.5, 0.1239], ["Ni", "2a", 0, 0, 0], ["Ir", "2b", 0, 0, 0.5], ["Ir", "4e", 0, 0, 0.2493]], "relaxed_in": "r²SCAN", "starting_structure": "a calculated one from the Alexandria database"}, "ground_state": {"method": "r²SCAN", "program": "our DFT code", "energy_above_hull_meV_per_atom": 3, "magnetic_order": "antiferromagnetic", "kind_of_order_is_decided_in_this_method": false}, "notes_on_the_results": {"notes": ["The remaining notes are on the crystal's structure and ground state.", "The magnetic order is undecided, since the lowest states are too close to rank with confidence. Only some starts reach its moments, and DFT often gives such a metal moments that the real one lacks, so this one's may not be real."]}, "run_times": {"this_property": ["Our DFT code, r²SCAN single point with Bader charges (16 atoms, 400 k-points, spin-polarised): 69 s on 16 vCPUs (AMD EPYC)."]}}